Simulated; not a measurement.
{"formula": "CsPbTaO4", "space_group": "P2_1/m", "property": "refractive index and optical absorption", "method": {"name": "r²SCAN+rVV10 by independent particles, moved to HSE06's gap, without excitons, local fields, phonons or spin–orbit coupling", "program": "dft", "known_error": "In our tests on 54 crystals with direct gaps over 1.2 eV, it missed the refractive index measured below the gap by 3% on average, while Abbe numbers were about a quarter too high, and absorption near the edge was often only half the measured."}, "notes": ["If p, d or f levels of Pb form a band edge, spin–orbit coupling mixes them, which can brighten a weak or forbidden transition, though not one that parity forbids, and can shrink the spread between polarisations.", "The onsets share the error of HSE06's gap. In our tests on 35 oxides of early transition metals to which it gave over 4 eV, HSE06's gap was always wider than the measured one, mostly an edge of absorption, by 1.0 eV on average.", "Coordinates of k are in the reciprocal axes of the conventional cell.", "The remaining notes are on the crystal's structure and ground state.", "In a wide-gap oxide of Ti, V, Nb, Ta, Mo or W, the gap in r²SCAN+rVV10 is typically 0 to 15% below the measured edge of absorption, by our tests.", "With spin–orbit coupling a gap in r²SCAN+rVV10 is usually too narrow, so it needn't be nearer the real one than the gap without."], "caution": "Some of these results are doubtful; see the notes after them.", "structure": {"cell": {"a": 5.807, "b": 6.291, "c": 8.853, "beta": 116.41}, "sites": [["Cs", "2e", 0.0958, 0.25, 0.4115], ["Pb", "2e", 0.3759, 0.25, 0.0729], ["Ta", "2e", 0.7484, 0.25, 0.7968], ["O", "2e", 0.9641, 0.25, 0.7007], ["O", "2e", 0.9595, 0.25, 0.0297], ["O", "4f", 0.4543, 0.5033, 0.2667]], "relaxed_in": "r²SCAN+rVV10", "starting_structure": "a calculated one from the Alexandria database"}, "values": {"refractive_index_at_long_wavelengths": 1.91, "electronic_permittivity": 3.66, "refractive_index_at_589_nm": 1.96, "refractive_index_at_589_nm_by_polarisation": {"at 39° from c": 1.91, "along b": 1.97, "at 13° from a": 1.98}, "birefringence_at_long_wavelengths": 0.058, "birefringence_at_589_nm": 0.069, "abbe_number": 28, "onset_of_direct_absorption_at_1_per_μm_eV": 4.39, "onset_above_band_gap_eV": 0.14, "onset_of_direct_absorption_at_10_per_μm_eV": 5.05, "direct_absorption_at_589_nm_per_μm": 0, "efficiency_of_an_ideal_solar_cell_0.5_μm_thick_by_direct_absorption_percent": 0.0}, "ground_state": {"method": "r²SCAN+rVV10", "program": "dft", "energy_above_hull_meV_per_atom": 126, "magnetic_order": "none"}, "notes_on_the_results": {"notes": ["Every transition is moved up by 0.66 eV, which makes the least direct gap 4.36 eV, as in HSE06. The band gap in HSE06 is 4.25 eV, and without phonons nothing is absorbed between the two.", "The transition across r²SCAN+rVV10's least direct gap, at a point near k = (0.5, 0.22, −0.5), is weak: its Kane energy 2|p|²/m is 0.52 eV, as a mean over polarisations. The first transition at that point whose mean Kane energy is 1 eV or more lies 0.85 eV higher.", "Some polarisation reaches 1 per μm at 4.36 eV, and at 5.08 eV all of them do, a spread of 0.71 eV. The first polarisation lies along b and the last nearly perpendicular to the ab plane, 90° apart.", "Up to 11 eV, the mean ε₂, smoothed by 0.1 eV, has a peak of 5.7 at 7.7 eV.", "Spin–orbit coupling, which is left out, narrows the least direct gap by 0.14 eV, and may move the onsets by as much.", "The remaining notes are on the crystal's structure and ground state.", "The crystal's relaxation moved far from the starting structure."]}, "run_times": {"this_property": ["HSE06 single point with band energies (14 atoms, 24 k-points, bands at 6 k-points): 18 s on 16 vCPUs (Intel Xeon).", "r²SCAN+rVV10 single point with independent-particle optics (14 atoms, 60 k-points, 126 bands, k·p interpolation between the k-points): 3.6 min on 4 vCPUs (Intel Xeon).", "r²SCAN+rVV10 single point with independent-particle optics (14 atoms, 60 k-points, 1 k-point for the optics, 40 empty bands): 98 s on 4 vCPUs (Intel Xeon).", "Together these used 26 vCPU-minutes."]}}